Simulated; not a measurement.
{"formula": "CsKGa2Br8", "space_group": "R-3", "property": "effective masses", "method": {"name": "r²SCAN+rVV10 without spin–orbit coupling or phonons, as the bare bands' conductivity masses, averaged over each edge's carriers at 300 K", "program": "The DFT code and BoltzTraP2 26.3.1", "known_error": "We have no test on bands as narrow as its holes', whose masses depend strongly on the functional, and whose real carriers often hop as small polarons, while in our tests the electrons' masses of 12 semiconductors were 8% off HSE06's."}, "notes": ["A carrier's mass is the harmonic mean over directions.", "The distance to the next band is the least at one k-point, among the states within 0.1 eV of the edge.", "Spin–orbit coupling splits a degenerate valence top, and can make the holes' density-of-states mass lighter.", "The remaining notes are on the crystal's structure and ground state.", "The gap of a halide in r²SCAN+rVV10 is typically 25 to 35% too narrow, by our tests."], "values": {"electron_mass_mₑ": 0.56, "electron_masses_by_direction_mₑ": {"in the ab plane": 0.5, "along c": 0.74}, "electron_density_of_states_mass_mₑ": 0.54, "effective_density_of_conduction_states_at_300_K_per_cm3": 9.9e+18, "conduction_bottom_at": "Γ", "distance_to_the_next_conduction_band_eV": 0.45, "hole_mass_mₑ": 8.1, "hole_masses_by_direction_mₑ": {"in the ab plane": 7.8, "along c": 8.6}, "hole_density_of_states_mass_mₑ": 8.9, "effective_density_of_valence_states_at_300_K_per_cm3": 6.7e+20, "valence_top_at": "Γ", "distance_to_the_next_valence_band_eV": 0.0}, "structure": {"cell": {"a": 6.998, "c": 29.658}, "sites": [["Cs", "3a", 0, 0, 0], ["K", "3b", 0, 0, 0.5], ["Ga", "6c", 0, 0, 0.2562], ["Br", "6c", 0, 0, 0.3349], ["Br", "18f", -0.0048, 0.3809, 0.4368]], "relaxed_in": "r²SCAN+rVV10", "starting_structure": "a calculated one from the Alexandria database"}, "ground_state": {"method": "r²SCAN+rVV10", "program": "dft", "energy_above_hull_meV_per_atom": 6, "magnetic_order": "none"}, "notes_on_the_results": {"notes": ["Two bands meet at the valence top, to within 5 meV."]}, "run_times": {"this_property": ["r²SCAN+rVV10 single point with band energies, 5 runs (12 atoms, 25 k-points): from 5 s (bands at 35 k-points) to 15 s (bands at 320 k-points) on 16 vCPUs (AMD EPYC), summing to 57 s.", "BoltzTraP2, band interpolation and Boltzmann transport (12 atoms, 10 bands, 460 irreducible k-points): 6 s on 4 vCPUs (AMD EPYC).", "Together these used 16 vCPU-minutes."]}}